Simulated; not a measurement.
{"material": "amorphous Si₇₃Al₂₇ oxynitride with 20% N", "nominal_atomic_percent": {"Al": 10.02, "N": 12.58, "O": 50.32, "Si": 27.08}, "how_its_cells_were_made": "The learned potential PET-MAD-S 1.6 cooled 6 melts of about 98 atoms (starting temperature 3900 to 4300 K) at 85 to 95 K/ps, with its pressure corrected to DFT's, to 45% of their starting temperature, and then to 300 K in a few ps. VASP, in r²SCAN+rVV10 without spin, then relaxed each glass's atoms and volume at 0 K. Springs kept the hot anions from pairing. So fast a quench leaves more disorder than a real glass has, and the composition may really crystallise or unmix.", "cell": "Number 6 of 6. One cell's values scatter about the glass's.", "atoms_in_the_cell": {"Al": 10, "N": 12, "O": 49, "Si": 26}, "structure": {"method": "A learned potential's quench, last relaxed in r²SCAN+rVV10 by our DFT code.", "cubic_cell_side_angstrom": 10.956, "positions_angstrom": {"Al": [[0.76, 10.21, 2.0], [3.37, 9.8, 0.19], [4.06, 3.71, 4.17], [8.23, 6.71, 8.67], [5.53, 6.46, 4.87], [7.21, 8.53, 6.85], [9.95, 2.51, 3.95], [9.31, 10.37, 4.74], [1.5, 9.14, 8.73], [8.3, 4.49, 10.66]], "N": [[6.55, 6.49, 9.23], [4.52, 6.99, 3.34], [4.25, 5.59, 8.01], [4.71, 10.66, 7.14], [8.7, 7.59, 7.25], [1.92, 0.37, 5.77], [5.86, 7.33, 6.48], [7.51, 1.38, 7.55], [5.81, 3.17, 3.58], [4.21, 10.02, 4.8], [6.78, 9.6, 8.42], [4.02, 9.37, 1.84]], "O": [[5.41, 3.14, 8.56], [7.41, 3.33, 5.75], [4.4, 0.96, 2.96], [5.39, 7.31, 0.68], [3.04, 2.71, 5.17], [8.63, 3.57, 3.54], [0.46, 4.39, 9.0], [2.14, 10.67, 3.15], [1.41, 2.34, 7.41], [0.14, 8.21, 8.25], [4.83, 4.91, 10.54], [8.99, 10.88, 9.49], [3.28, 4.54, 2.87], [0.61, 6.41, 10.86], [10.72, 2.35, 2.36], [10.06, 9.58, 6.07], [2.76, 7.01, 6.13], [6.43, 8.79, 2.6], [0.08, 7.1, 5.85], [7.99, 10.14, 0.86], [7.08, 9.82, 5.63], [4.32, 10.41, 9.87], [2.01, 4.71, 6.91], [10.57, 10.77, 0.6], [2.92, 3.6, 9.2], [0.55, 2.06, 10.74], [2.68, 6.68, 1.38], [2.02, 10.93, 0.69], [8.96, 1.77, 0.51], [9.28, 5.78, 9.73], [6.15, 1.08, 5.12], [2.51, 9.31, 7.36], [1.59, 8.87, 4.76], [0.33, 2.49, 5.02], [8.84, 1.17, 4.99], [1.76, 6.44, 3.81], [7.19, 5.34, 0.66], [0.75, 8.52, 1.63], [6.71, 1.09, 9.8], [1.06, 10.78, 9.19], [6.92, 0.57, 2.71], [2.2, 8.51, 10.39], [7.88, 3.46, 9.39], [4.54, 8.2, 8.68], [8.67, 9.64, 3.35], [4.32, 5.08, 5.37], [10.04, 4.14, 0.32], [10.85, 10.7, 3.7], [6.92, 5.56, 4.34]], "Si": [[6.82, 2.41, 8.82], [1.55, 7.53, 0.64], [7.53, 0.09, 8.74], [5.06, 9.75, 8.59], [5.98, 6.05, 10.81], [7.47, 10.0, 2.4], [3.09, 6.13, 2.88], [5.84, 1.53, 3.43], [0.9, 0.49, 10.59], [10.35, 2.56, 0.85], [7.58, 1.75, 5.93], [1.69, 3.73, 8.16], [5.33, 6.92, 8.03], [1.69, 2.08, 5.79], [3.79, 10.41, 3.16], [5.6, 10.5, 5.69], [3.33, 5.58, 6.59], [10.24, 8.14, 6.87], [7.21, 4.01, 4.21], [4.39, 4.3, 9.11], [5.07, 8.03, 2.12], [10.77, 5.25, 10.16], [8.99, 0.18, 0.12], [1.51, 7.3, 5.14], [1.26, 10.41, 4.56], [3.22, 10.3, 6.34]]}}, "density": {"method": "The volume that VASP's r²SCAN+rVV10 gave after the learned potential's quench.", "known_error": "It was 4% from the measured density (root mean square) in 45 oxide glasses and dense films.", "g_per_cm3": 2.47}, "thermal_conductivity": {"method": "Calculated by the harmonic theory of Allen and Feldman, in r²SCAN+rVV10 without spin, by our plane-wave PAW DFT code. That relaxed the cell's atoms again at its volume, to 0.003 eV/Å, and found its force constants by perturbation theory, at 500 eV and Γ. They were interpolated to 4×4×4 wavevectors, with the long-ranged forces of the Born charges. A mode's diffusivity sums its couplings to the others by the heat flux, and we gave that sum's delta function a Gaussian's standard deviation of 1.6 meV, which is four spacings of the lower half of the modes. The modes have Bose–Einstein statistics, and the structure is frozen at every temperature. Anharmonicity, the long free paths of sound waves, any electrons' heat and a film's interfaces are left out.", "known_error": "It usually reads low, and it failed its check on films. For about 55 bulk oxide glasses at room temperature, it gave a median 0.8 of the measured value, and 0.65 to 1.1 for eight in ten. About a quarter of those were measured as diffusivities, which we multiplied by our own heat capacities. For 19 oxide and nitride films the median was 0.8 too, but that range was 0.5 to 1.6, and it predicted the changes between one laboratory's films no better than assuming none. In–Zn and In–Ga–Zn oxides read 0.45 to 0.75, and no oxide of Hf or Zr could be checked. Other temperatures are nearly unchecked, and the cold values can be much lower still, as Si₃N₄'s was at 100 K.", "at_300_k_w_per_m_k": 0.945, "along_x_y_and_z_at_300_k_w_per_m_k": [1.05, 0.896, 0.889], "by_temperature_w_per_m_k": {"100 K": 0.42, "150 K": 0.619, "200 K": 0.762, "250 K": 0.867, "300 K": 0.945, "400 K": 1.05, "500 K": 1.12, "600 K": 1.16}}, "dielectric_response": {"method": "Perturbation theory in r²SCAN+rVV10 by our DFT code, on a shifted 2×2×2 mesh, with the ions' part from the harmonic modes at Γ. One soft mode can dominate that part in a cell.", "known_error": "These weren't themselves checked against measurements. In 356 oxide cells both constants were a median 2% above those of a method in VASP, whose static constant erred by about 25% against measured oxides. That one was 1.6 to 1.8 times too high for five of nine films with much La or Zr, and only 0.4 to 0.6 of the four highest measured constants, those of Nb₂O₅, SrTa₂O₆, LaLuO₃ and a bismuth borate.", "electronic_dielectric_constant": 2.52, "static_dielectric_constant": 5.18, "mean_born_charges_e": {"Al": 2.69, "N": -2.0, "O": -1.71, "Si": 3.12}}, "run_times": ["r²SCAN+rVV10 relaxation, perturbation theory with a field and Allen–Feldman sums in our DFT code (97 atoms): 377 s on 16 vCPUs (AMD EPYC)."]}